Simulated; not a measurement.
{"formula": "K3Tl3VBr8", "space_group": "R-3m", "property": "magnetocrystalline anisotropy and orbital moments", "method": {"name": "r²SCAN with spin–orbit coupling, in the projected form, by second variation", "program": "dft", "known_error": "On insulators with first-row d³ or high-spin d⁵ ions in our tests, it missed the measured anisotropy by up to 0.35 meV per magnetic atom. On eight of those in the DFT code, second variation missed by up to 0.13 meV, which was half of that crystal's measured value, and gave the wrong sign for one with a tiny anisotropy. r²SCAN has no unique form for spins that can tilt. On 60 random magnets with small cells, in the DFT code but with older PAW data and coarser k-meshes, the spin–orbit part in its multicollinear form, which we trust less, differed from the projected form's by a median of 21%, and had the other sign for 6. In the projected form, second variation came within 10% of self-consistent runs for 56 of the 58 of those that had both."}, "notes": ["These values belong to the calculated collinear order, which may well not be the real one, and another order would have others.", "With so heavy an element, second variation can be a third off a self-consistent result.", "The anisotropy is for 0 K, and includes the dipolar energy. We haven't tested the orbital moments against measurements.", "The remaining notes are on the crystal's structure and ground state.", "In our tests on five chlorides and bromides, the gap in r²SCAN with a U was up to 1.5 eV too narrow.", "With spin–orbit coupling a gap in r²SCAN+U+rVV10 is usually too narrow, so it needn't be nearer the real one than the gap without.", "r²SCAN+U+rVV10 can choose the wrong magnetic order, or give one to a crystal that really has none."], "caution": "Some of these results are doubtful; see the notes after them.", "values": {"anisotropy_constant_MJ_per_m3": -0.0069, "anisotropy_energy_meV_per_magnetic_atom": -0.024, "easy_plane_at_right_angles_to": "c", "direction_is_clear_of_the_known_error": false, "spin_magnetisation_T": 0.06, "orbital_moments_μB": {"spins along c": {"V": -0.012}, "spins along a": {"V": -0.014}}}, "structure": {"cell": {"a": 9.116, "c": 22.756}, "sites": [["K", "9d", 0.5, 0, 0.5], ["Tl", "9e", 0.5, 0, 0], ["V", "3b", 0, 0, 0.5], ["Br", "6c", 0, 0, 0.2473], ["Br", "18h", 0.14, 0.86, 0.5684]], "relaxed_in": "r²SCAN+U+rVV10 (U = 1 eV on V)", "starting_structure": "a calculated one from the Alexandria database"}, "ground_state": {"method": "r²SCAN+U+rVV10", "program": "dft", "energy_above_hull_meV_per_atom": 45, "magnetic_order": "ferromagnetic", "kind_of_order_is_decided_in_this_method": false}, "notes_on_the_results": {"notes": ["Spin–orbit coupling is added to the collinear state by second variation. In r²SCAN the spin moments within atomic spheres are V 2.62 μB. This calculation leaves out the U, so its moments and gap differ from the ground state's. Without spin–orbit coupling, and on a rough k-mesh, the gap is about 2.2 eV.", "The spins come out lying in the plane at right angles to c. Along c they cost 0.0235 meV per magnetic atom more, so K = −0.0069 MJ/m³. K is less than semilocal functionals usually miss by in an insulator, so which direction is easier isn't settled.", "In meV per magnetic atom, the energy along a less that along c is made of −0.0236 from spin–orbit coupling in second variation and +0.0000 from the dipolar fields between the atoms (without a sample's shape). Half the change in each element's spin–orbit energy is K +0.0001, Tl −0.0175, V −0.0095, Br −0.0031. That splits what two elements cause together equally between them, and would add up to the first part if second order were exact.", "Orbital moments are means over a site's atoms, projected on orthogonalised (Löwdin) atomic orbitals, in second variation, and positive where parallel to the atom's spin.", "The anisotropy field 2|K|/M would be 0.271 T, but no field, magnetic hardness or energy product is given as a value, since K's sign isn't settled.", "The dipolar part is summed over the spin density of the run without spin–orbit coupling. It leaves out each atom's field on itself, taking an atom to be all the points that lie nearest to it. With touching spheres as the atoms, it would be +0.0002 meV per magnetic atom, in place of +0.0000.", "In its projected form, r²SCAN sees the spin density only along the direction that is being tested, so a tilt of the spins away from that direction has no exchange field.", "The finest k-mesh has 128 points, with a smearing of 0.05 eV. The directions are compared by their free energies at that smearing. The PAW data and the cutoff, of 429 eV, are the defaults of the DFT code.", "The remaining notes are on the crystal's structure and ground state.", "The magnetic order is undecided, since the lowest states are too close to rank with confidence. The spins lie 9.1 Å or more apart and hardly couple, so they would be paramagnetic at all but the lowest temperatures.", "The gap depends on the order: in r²SCAN+U+rVV10 and on the same k-points, another state, with opposed spins and no net moment, has a gap that is 0.16 eV wider."]}, "run_times": {"this_property": ["r²SCAN single point (15 atoms, 16 k-points, spin-polarised): 24 s on 4 vCPUs (Intel Xeon).", "NumPy and SciPy, dipolar sum over the spin density: 41 s on 4 vCPUs (Intel Xeon).", "r²SCAN single point with force-theorem magnetic anisotropy, continued from the converged state, 2 runs (15 atoms, 16 k-points, spin-polarised): 2.0 min and 3.6 min (128-point k-mesh for the non-self-consistent bands) on 4 vCPUs (Intel Xeon).", "Together these used 27 vCPU-minutes."]}}